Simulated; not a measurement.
{"formula": "MoO3", "space_group": "Pna2_1", "property": "quasiparticle band gap", "method": {"name": "G₀W₀ from r²SCAN, without phonons or spin–orbit coupling, but for the values that name the coupling", "program": "dft", "known_error": "In our tests on 47 oxides of early transition metals, G₀W₀ from r²SCAN was nearly always too wide: by 0.3 eV on average against ten band gaps, and by 1.2 against 37 edges of absorption. With Ti, V or Cr that is probably partly because our basis is incomplete."}, "notes": ["For the gap with spin–orbit coupling, each band edge is moved as the coupling moves it in r²SCAN.", "Excitons absorb light below this gap: by some tens of meV in a covalent semiconductor, by up to several tenths of an eV in an oxide, and by 1 to 4 eV where molecular ions or separate groups, such as NO₂⁻ or VO₄³⁻, hold them.", "The DFT code gives the quasiparticle levels, and our own scripts extrapolate them in plane waves and k-points and interpolate them onto a denser mesh of k-points.", "Coordinates of k are in the reciprocal axes of the conventional cell."], "caution": "Some of these results are doubtful; see the notes after them.", "values": {"band_gap_eV": 3.37, "gap_type": "indirect, but nearly direct", "valence_top_at": "Γ", "conduction_bottom_at": "near k = (0.5, 0.5, 0.13)", "least_direct_gap_eV": 3.43, "least_direct_gap_at": "Γ", "numerical_error_eV": 0.06, "quasiparticle_weight_at_valence_top": 0.72, "quasiparticle_weight_at_conduction_bottom": 0.77, "gap_between_the_same_states_in_r²SCAN_eV": 2.19, "gap_between_the_same_states_with_bare_exchange_eV": 11.6, "band_gap_with_spin_orbit_eV": 3.36, "least_direct_gap_with_spin_orbit_eV": 3.41}, "measured": ["Measured on MoO3 (orthorhombic alpha-MoO3, Pnma): band gap 3.2 eV.", "Measured on MoO3 (orthorhombic layered, Pnma): band gap 3.0 eV.", "Measured on MoO3 (orthorhombic alpha-MoO3, Pnma): smallest direct gap 3.2 eV (nanostructure, diffuse reflectance spectroscopy)."], "structure": {"cell": {"a": 5.587, "b": 5.423, "c": 7.164}, "sites": [["Mo", "4a", 0.0834, 0.006, 0], ["O", "4a", 0.0083, 0.9309, 0.2479], ["O", "4a", 0.1987, 0.2867, 0.4594], ["O", "4a", 0.2512, 0.7711, 0.5362]], "relaxed_in": "r²SCAN", "starting_structure": "a calculated one from the Alexandria database"}, "ground_state": {"method": "r²SCAN", "program": "dft", "energy_above_hull_meV_per_atom": 0, "band_gap_eV": 2.19, "magnetic_order": "none"}, "notes_on_the_results": {"notes": ["Other k-points, in another valley or along a flat band, lie so near an edge in energy that whether the gap is direct is too close to tell. Taken at face value, the valence band is 0.05 eV lower at the zone-boundary point k = (0.5, 0.5, 0) than at Γ.", "On 32 k-points, with the screening and the empty bands cut off at 100 eV, G₀W₀'s gap is an unconverged 3.24 eV. Extrapolating the mesh, from 16 and 32 points, changes that by 0.00 eV. Extrapolating the basis, by runs with harder PAW files and cutoffs of up to 260 eV on a coarser mesh, and by a remainder that is fitted to higher cutoffs in small cells, changes it by +0.14 eV. An edge lies between the mesh's points, where the correction is interpolated. The numerical error is about ±0.06 eV, mostly from the basis.", "Spin–orbit coupling changes r²SCAN's gap by under 0.02 eV."]}, "run_times": {"this_property": ["G₀W₀@r²SCAN quasiparticle energies with their ground state, 4 runs (16 atoms): from 12 s (2 k-points, 557 bands, 100 eV screening cutoff) to 1.7 min (16 k-points, 557 bands, 100 eV screening cutoff) on 4 vCPUs (AMD EPYC), summing to 2.8 min.", "G₀W₀@r²SCAN quasiparticle energies with their ground state, 2 runs (16 atoms): 25 s (2 k-points, 2,130 bands, 260 eV screening cutoff) and 74 s (32 k-points, 557 bands, 100 eV screening cutoff) on 16 vCPUs (AMD EPYC).", "r²SCAN single point with band energies, 2 runs (16 atoms, 48 k-points): 12 s (bands at 1 k-point) and 15 s (bands at 7 k-points) on 4 vCPUs (AMD EPYC).", "r²SCAN+SOC single point with band energies (16 atoms, 48 k-points, with a search for the band edges over many further k-points): 18 s on 16 vCPUs (AMD EPYC).", "Together these used 44 vCPU-minutes."]}}